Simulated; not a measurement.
{"formula": "LaTe2", "space_group": "Pma2", "property": "electron–phonon coupling and superconductivity", "method": {"name": "An attempt at harmonic phonons and their coupling to the electrons by linear response in r²SCAN, without spin–orbit coupling", "program": "dft", "known_error": "In our tests on 39 superconductors it gave 0.3 to 5.5 times the measured transition temperature, and typically 1.3 times, on 20 its λ was typically 1.5 times the value inferred from experiment, and a few metals that hardly superconduct, or don't, got transitions of up to 12 K."}, "notes": ["The run wasn't on the structure given, but on the one to which it relaxes again in r²SCAN without dispersion forces.", "The remaining notes are on the crystal's structure and ground state.", "A measured crystal that otherwise matches it is reported with a distortion to a lower symmetry, which the calculated one lacks."], "caution": "The crystal's structure or ground state is in some doubt; see the notes after the results.", "structure": {"cell": {"a": 9.173, "b": 4.559, "c": 9.192}, "sites": [["La", "2a", 0, 0, 0], ["La", "2c", 0.25, 0.4763, 0.4528], ["Te", "2a", 0, 0, 0.36], ["Te", "2b", 0, 0.5, 0.7276], ["Te", "2c", 0.25, 0.494, 0.093], ["Te", "2c", 0.25, 0.9426, 0.7262]], "relaxed_in": "r²SCAN+rVV10", "starting_structure": "a calculated one from the Materials Project"}, "values": {"electron_phonon_coupling_lambda": null, "superconducting_temperature_K": null}, "ground_state": {"method": "r²SCAN+rVV10", "program": "dft", "energy_above_hull_meV_per_atom": 0, "magnetic_order": "none"}, "notes_on_the_results": {"notes": ["No value is given. On its mesh of k-points, and without spin–orbit coupling, r²SCAN gives it a gap of about 0.2 eV, so the linear response wasn't started. The crystal may be a semiconductor, or a semimetal whose small pockets that mesh misses.", "The remaining notes are on the crystal's structure and ground state.", "The ground state's bands, in r²SCAN+rVV10, touch or overlap only slightly, and that functional can close a real gap."]}, "run_times": {"this_property": ["r²SCAN single point, 2 runs (12 atoms): 14 s (24 k-points) and 30 s (96 k-points) on 4 vCPUs (AMD EPYC).", "r²SCAN single point (12 atoms, 224 k-points): 21 s on 16 vCPUs (AMD EPYC).", "r²SCAN relaxation, 2 runs (12 atoms): 17 s (60 k-points, 6 steps) and 22 s (108 k-points, 5 steps) on 16 vCPUs.", "Together these used 19 vCPU-minutes."]}}